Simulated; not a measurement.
{"formula": "Hf4CoAu", "space_group": "P4/mmm", "property": "magnetic moments under pressure", "method": {"name": "r²SCAN, from cells of slightly less and more volume with the shape and atoms relaxed, at 0 K", "program": "dft", "known_error": "In our tests of r²SCAN on three strongly magnetic metals, the net moment's fall with pressure was within 12% of the measured one in two of them, but three times too small in YFe₂, and in 29 crystals whose d ln m/d ln V was 1 or more, another meta-GGA found no magnetic order in half, and typically differed by a factor of two in the rest."}, "notes": ["The values leave out spin–orbit coupling.", "The remaining notes are on the crystal's structure and ground state.", "r²SCAN puts the magnetic metals Cr, Fe and Co too low in energy beside many of their compounds, so one that has been made can seem unstable, most of all where that element is among its competing phases.", "r²SCAN can give a metal moments that are too large, or that the real one lacks, and can choose the wrong order."], "caution": "The crystal's structure or ground state is in some doubt; see the notes after the results.", "values": {"log_moment_slope_with_log_volume": 1.76, "hydrostatic_bulk_modulus_GPa": 136}, "structure": {"cell": {"a": 3.19, "c": 11.225}, "sites": [["Hf", "2g", 0, 0, 0.3281], ["Hf", "2h", 0.5, 0.5, 0.1422], ["Co", "1a", 0, 0, 0], ["Au", "1d", 0.5, 0.5, 0.5]], "relaxed_in": "r²SCAN", "starting_structure": "a guess, made by putting other elements into a structure that a learned potential had relaxed, and scaling its cell"}, "ground_state": {"method": "r²SCAN", "program": "dft", "energy_above_hull_meV_per_atom": 24, "magnetic_order": "antiferromagnetic", "kind_of_order_is_decided_in_this_method": false}, "notes_on_the_results": {"notes": ["With 2% less and more volume (steps of 0.02 in ln V), and the shape and atoms relaxed, in the same magnetic order, the pressure changes by +2.83 and −2.61 GPa, which is a bulk modulus of 136 GPa. Each 1% of volume changes a by 0.32% and c by 0.36%.", "The integral of the spin density's size, which is 0.34 μB per atom, changes by −3.53% when squeezed and by +3.52% when stretched, so d ln m/d ln V is 1.76.", "The remaining notes are on the crystal's structure and ground state.", "The magnetic order is undecided, since the lowest states are too close to rank with confidence."]}, "run_times": {"this_property": ["r²SCAN relaxation in a fixed cell, 5 runs (12 atoms, 484 k-points, spin-polarised): from 68 s to 3.1 min (both of those: 2 steps) on 16 vCPUs, summing to 11 min."]}}